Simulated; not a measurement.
{"formula": "KCN", "space_group": "Pmmn", "property": "relaxed structure and ground state", "method": {"name": "vdW-DF3-opt2", "program": "VASP 6.6.1", "in_general": "The crystal is relaxed with density functional theory in VASP, a plane-wave PAW code, using vdW-DF3-opt2, a nonlocal van der Waals functional, with spin. DFT starts from a learned potential's guess (PET-MAD or PET-OMat) where that lies near the starting structure, and from the starting structure too where the guess goes far. A few collinear magnetic orders are tried wherever a moment survives, and the relaxation keeps the starting symmetry unless such an order lowers it. All this is at 0 K, for perfectly ordered crystals, without zero-point energy, spin–orbit coupling or a Hubbard U. VASP gives the energies, forces and stresses, and our own optimiser moves the atoms and the cell, with the stress corrected for the finite cutoff.", "caveats": ["At room temperature it is cubic, with its CN ions oriented at random. This is the ordered orthorhombic form that it takes when cold."]}, "values": {"volume_Å3_per_atom": 21.86, "density_g_per_cm3": 1.65, "formation_energy_eV_per_atom": -0.345, "band_gap_eV": 5.01, "least_direct_gap_eV": 5.29, "magnetic_order": "none"}, "structure": {"origin_choice": 2, "cell": {"a": 4.128, "b": 6.019, "c": 5.279}, "sites": [["K", "2a", 0.25, 0.25, 0.2241], ["C", "2b", 0.25, 0.75, 0.3631], ["N", "2b", 0.25, 0.75, 0.1402]], "relaxed_in": "vdW-DF3-opt2", "starting_structure": "a calculated one from the Materials Cloud three-dimensional crystals database, as copied in the data set Massive Atomic Diversity", "before_relaxation": {"space_group": "Pmmn", "origin_choice": 2, "cell": {"a": 4.145, "b": 6.061, "c": 5.267}, "sites": [["K", "2a", 0.25, 0.25, 0.2275], ["C", "2b", 0.25, 0.75, 0.3602], ["N", "2b", 0.25, 0.75, 0.1366]]}}, "notes_on_the_results": {"notes": ["Relaxed KCN: space group Pmmn, 6 atoms in the primitive cell, 21.86 Å³ per atom, 1.65 g/cm³", "Neighbours: K has 4 N (2 at 2.82 and 2 at 3.04 Å) and 4 C (2 at 3.00 and 2 at 3.10 Å). C has 1 N at 1.18 Å and 4 K (2 at 3.00 and 2 at 3.10 Å). N has 1 C at 1.18 Å and 4 K (2 at 2.82 and 2 at 3.04 Å).", "Formation energy: −0.345 eV per atom, from bcc K (space group Im-3m), graphite (space group P6_3/mmc) and N₂ molecules.", "Magnetism: no moments survive from a start with parallel spins.", "Band gap (vdW-DF3-opt2): 5.01 eV, indirect, from the zone-boundary point k = (0, 0, 0.5) to Γ. The least direct gap is 5.29 eV, at a point near k = (0, 0, 0.22). Here k is in the reciprocal axes of the conventional cell."]}, "run_times": {"this_calculation": ["VASP, vdW-DF3-opt2 single point, 2 runs (6 atoms): 20 s (36 k-points, spin-polarised, light settings) and 34 s (144 k-points) on 16 vCPUs.", "The learned potential PET-OMat, finite-difference Hessian to precondition DFT's relaxation (6 atoms): 7 s on 4 vCPUs (AMD EPYC).", "VASP, vdW-DF3-opt2 relaxation (6 atoms, 36 k-points, 4 steps): 49 s on 16 vCPUs (Intel Xeon).", "VASP, vdW-DF3-opt2 single point with band energies (6 atoms, 72 k-points, bands at 147 k-points): 49 s on 16 vCPUs (AMD EPYC).", "Together these used 41 vCPU-minutes."]}}